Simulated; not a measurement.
{"formula": "Al2SnO(BO3)2", "space_group": "R32", "property": "large polarons", "method": {"name": "r²SCAN, by Fröhlich's model and Feynman's solution of it, from the band masses, the Born charges and the vibrations at Γ", "program": "dft", "known_error": "In our tests on six simple semiconductors and halides, the electrons' coupling lay within 20% of the value that follows from measurements in five (listed by Devreese, arXiv:cond-mat/0004497) and was half of it in CuCl (whose measured phonon we took from memory), and holes, edges of d or f bands and compounds of Pb, Bi or Po weren't tested."}, "notes": ["Spin–orbit coupling is left out. Where an edge is made of the levels of Sn, other than s levels, it can change that carrier's mass severalfold, and the other values change with the mass.", "Masses are in electron masses, at the polar phonons' energy from each band edge, and α is the Fröhlich coupling. The model leaves out short-range forces, which can trap a carrier whatever its α.", "Here k is in the reciprocal vectors of the cell that is given.", "The remaining notes are on the crystal's structure and ground state.", "The gap in r²SCAN is typically 20 to 30% too narrow, by our tests."], "caution": "Some of these results are doubtful; see the notes after them.", "values": {"electron_frohlich_coupling": 6.88, "electron_polaron_binding_meV": null, "electron_polaron_mass_m_e": null, "hole_frohlich_coupling": 10.8, "hole_polaron_binding_meV": null, "hole_polaron_mass_m_e": null, "mean_longitudinal_polar_phonon_meV": 43}, "structure": {"cell": {"a": 4.888, "c": 24.153}, "sites": [["Al", "6c", 0, 0, 0.4305], ["Sn", "3a", 0, 0, 0], ["B", "6c", 0, 0, 0.2648], ["O", "3b", 0, 0, 0.5], ["O", "18f", 0.0306, 0.6147, 0.9335]], "relaxed_in": "r²SCAN", "starting_structure": "a calculated one from the Open Quantum Materials Database"}, "ground_state": {"method": "r²SCAN", "program": "dft", "energy_above_hull_meV_per_atom": 118, "magnetic_order": "none"}, "notes_on_the_results": {"notes": ["ε∞ is 2.89 and ε₀ is 10.5, and 1/ε∞ − 1/ε₀, as a mean over directions, is 0.246. The longitudinal polar modes that screen most lie between 16 and 170 meV. One mean stands for them only roughly.", "Electrons, at the zone-boundary point k = (0.5, 0, 0.5): the conductivity mass is 1.9, and α uses ⟨√m⟩² = 1.9. Summed over the polar modes, α is 6.88, and with a mean phonon of 43 meV the length √(ħ/2mω) is 6.7 Å. The polaron is bound by 344 meV, and its mass is 29. By direction and band, the masses run from about 1.3 to 4.1 or more, so one mass stands for them only roughly. The polaron's binding and mass count as no value, since so strongly coupled a carrier may well trap itself and hop, which a large polaron's model doesn't describe.", "Holes, at a point near k = (0.21, 0.21, 1.5): the conductivity mass is 5.7, and α uses ⟨√m⟩² = 4.7. Summed over the polar modes, α is 10.78, and with a mean phonon of 43 meV the length √(ħ/2mω) is 4.3 Å. The polaron is bound by 657 meV, and its mass is 1100. With the band's anisotropy, the coupling adds to the polaron's mass, to first order, as α = 11.98 would in a round band. By direction and band, the masses run from about 3.1 to 13 or more, so one mass stands for them only roughly. The polaron's binding and mass count as no value, since so strongly coupled a carrier may well trap itself and hop, which a large polaron's model doesn't describe.", "Each band within 0.12 eV of an edge is calculated out to 0.4 Å⁻¹ from it, and interpolated smoothly between the calculated directions. The conductivity mass is from the carriers' mean squared speed in those bands, by Boltzmann's weights. Their kT is set to two fifths of the phonons' energy, so that a parabolic band's current would be carried at that energy.", "For the coupling and the range of masses, a band is taken as a parabola in each direction, which understates α and the polaron's mass where it flattens further out. Where it doesn't reach the phonons' energy, the parabola is fitted where it comes nearest to that, and is rough. In the coupling, a split-off band counts by its Boltzmann factor at 300 K, or is left out if it's over 0.04 eV away and flat in some direction. A polaron's mass is the conductivity mass times the factor that Feynman's whole solution gives for the ellipsoid that best fits its band."]}, "run_times": {"this_property": ["r²SCAN DFPT Γ-point phonons, permittivity and Born charges with their ground state (12 atoms, 64 k-points, further k-points of its own for the field's response): 27 s on 16 vCPUs (Intel Xeon).", "r²SCAN single point with band energies, 2 runs (12 atoms, 64 k-points): 7 s (bands at 1 k-point) and 39 s (bands at 98 k-points) on 4 vCPUs (Intel Xeon).", "r²SCAN single point with band energies (12 atoms, 64 k-points, bands at 197 k-points): 13 s on 16 vCPUs (Intel Xeon).", "Together these used 14 vCPU-minutes."]}}